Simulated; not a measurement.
{"formula": "MnWO3F2", "space_group": "Cmcm", "property": "relaxed structure and formation energy", "method": {"name": "r²SCAN+U (U = 1.7 eV on Mn and 3 eV on W)", "program": "dft", "known_error": "On oxides and halides with a U in our tests, it missed measured formation enthalpies by 0.03 eV per atom and volumes by 1% on average. Its competing phases and elements may have used one too. Put on one zero, their energies agreed within 0.13 meV per atom in nine of ten, but about one magnetic run in fifty ended in another state."}, "notes": ["The values with spin–orbit coupling rest on a further run, with no atom moved and the spins started along c. All the others leave it out.", "The hull is built from a list of measured and predicted phases of these elements, in the same method. Most of those were relaxed by a learned potential and then loosely by DFT, which in a few left the potential's cell as it was.", "The energies of the metals with a U, and of O₂, F₂ and Cl₂, each have a shift that is fitted to measured formation enthalpies.", "In our tests on fluorides of Cr and Co, the method favoured the metal's higher valence by about 0.2 eV per metal atom, which bears on the energy above the hull.", "A label such as O1 counts that element's sites, in the structure's order.", "The formation energy is relative to Mn's fitted energy, W's fitted energy, O₂'s fitted energy and F₂'s fitted energy.", "Our list of phases has no other structure of this formula, so none was compared.", "Its gap is called direct or indirect in the zone of the magnetic cell, which is twice as large as the crystal's primitive cell and folds its bands.", "The formation energy isn't corrected for spin–orbit coupling.", "In our tests on oxides of divalent Mn or Ni, the gap in r²SCAN with a U was mostly too narrow, by up to 1.8 eV.", "r²SCAN+U can choose the wrong magnetic order, or give one to a crystal that really has none."], "structure": {"cell": {"a": 3.668, "b": 10.369, "c": 9.787}, "sites": [["Mn", "4a", 0, 0, 0], ["W", "4c", 0, 0.2737, 0.25], ["O", "4c", 0, 0.8194, 0.25], ["O", "8f", 0, 0.1667, 0.112], ["F", "8f", 0, 0.4331, 0.111]], "relaxed_in": "r²SCAN+U (U = 1.7 eV on Mn and 3 eV on W)", "before_relaxation": {"source": "a calculated one from the Open Quantum Materials Database", "space_group": "P2_1/m", "cell": {"a": 3.674, "b": 9.55, "c": 5.322, "beta": 108.35}, "sites": [["Mn", "2a", 0, 0, 0], ["W", "2e", 0.2845, 0.25, 0.5627], ["O", "2e", 0.8279, 0.25, 0.6569], ["O", "4f", 0.1794, 0.1057, 0.3459], ["F", "4f", 0.4438, 0.114, 0.8929]]}}, "values": {"formation_energy_eV_per_atom": -2.522, "energy_above_hull_meV_per_atom": 0, "band_gap_eV": 2.81, "gap_is_direct": true, "least_direct_gap_eV": 2.81, "density_g_per_cm3": 5.8, "volume_Å3_per_atom": 13.29, "magnetic_order": "antiferromagnetic", "kind_of_order_is_decided_in_this_method": true, "net_moment_μB_per_formula_unit": 0.0, "band_gap_with_spin_orbit_eV": 2.78, "dimensions_of_bonding": 3, "is_polar": false, "nearest_neighbours_Å": {"W–O": 1.75, "Mn–O": 2.05, "W–F": 2.14}, "neighbours": {"Mn": "2 O at 2.05 Å and 4 F at 2.24 Å [MnO₂F₄ octahedron, angles 70 to 110°]", "W": "4 O (2 at 1.75 and 2 at 1.89 Å) and 2 F at 2.14 Å [WO₄F₂ octahedron, uneven bonds, angles 79 to 101°]", "O1": "2 W at 1.89 Å (151° apart)", "O2": "1 W at 1.75 Å and 1 Mn at 2.05 Å (W–O–Mn 162°)", "F": "1 W at 2.14 Å and 2 Mn at 2.24 Å"}, "shortest_distances_of_other_pairs_Å": {"Mn–Mn": 3.67, "W–W": 3.67, "Mn–W": 3.75}, "lowest_mixture_of_other_formulas": [{"formula": "WO3", "space_group": "Pbcn", "share_of_atoms": 0.571, "formation_energy_eV_per_atom": -2.2, "structure_is_from": "the Materials Project"}, {"formula": "MnF2", "space_group": "P4_2/mnm", "share_of_atoms": 0.429, "formation_energy_eV_per_atom": -2.953, "structure_is_from": "the Materials Project"}], "energy_above_that_mixture_meV_per_atom": 0}, "notes_on_the_results": {"notes": ["DFT reaches this structure both by itself and after a learned potential has taken the relaxation's first steps. No distortion of lower symmetry was looked for, except any that an order of spins or orbitals brings, so the crystal may be unstable against one.", "The crystal's relaxation began in space group P2_1/m with 14 atoms in the primitive cell, and ended within 0.03 Å of the higher symmetry of space group Cmcm.", "Through its 2 O and 4 F, Mn shares edges with 2 Mn, and corners with 6 W. Through its 4 O and 2 F, W shares corners with 6 Mn and 2 W (W–O–W 151°).", "Occupations of the d shells' natural orbitals, out of 1 for each spin, with U = 1.7 eV on Mn and 3 eV on W: Mn, majority 1.00 × 2, 0.99 × 2, 0.98 and minority 0.09, 0.05, 0.03 × 2, 0.01; W, 0.38, 0.37, 0.35 × 2, 0.32 in both spins."]}, "run_times": {"relaxation_and_ground_state": ["The learned potential PET-OMat, first guess at the structure, which DFT may not use (14 atoms): 11 s on 4 vCPUs (Intel Xeon).", "r²SCAN+U single point, 15 runs (spin-polarised): from 10 s (14 atoms, 30 k-points, light settings) to 37 s (28 atoms, 20 k-points, light settings) on 4 vCPUs, summing to 4.7 min.", "r²SCAN+U single point, 4 runs (spin-polarised): from 10 s (28 atoms, 24 k-points, light settings) to 29 s (28 atoms, 96 k-points) on 16 vCPUs (AMD EPYC), summing to 66 s.", "r²SCAN+U relaxation, 4 runs (spin-polarised): from 11 s (14 atoms, 40 k-points, 6 steps) to 23 s (28 atoms, 24 k-points, 6 steps) on 16 vCPUs (AMD EPYC), summing to 69 s.", "r²SCAN+U single point with band energies, 4 runs (28 atoms, spin-polarised): from 16 s (20 k-points, bands at 14 k-points) to 44 s (96 k-points, bands at 76 k-points) on 16 vCPUs (AMD EPYC), summing to 2.2 min.", "r²SCAN+U+SOC single point with band energies (28 atoms, 20 k-points, bands at 14 k-points): 2.9 min on 16 vCPUs (AMD EPYC).", "Together these used 2.3 vCPU-hours."]}}